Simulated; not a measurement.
{"formula": "BaSi4O9", "space_group": "P321", "property": "vacancy", "of": {"defect": "O vacancy", "site": ["O", "3f", 0.5289, 0, 0.5], "charge": 0}, "method": {"name": "r²SCAN supercell, relaxed in a fixed cell", "program": "dft", "known_error": "In 25 pure metals the vacancy's energy was 0.3 eV from the measured one on average and up to 1.1 eV off, and O's in twelve oxides 0.8 eV and up to 1.9; no alloy or metallic compound was checked, and of magnetic compounds only two oxides, whose O vacancies were 0.3 and 0.9 eV too high."}, "notes": ["It is in a supercell of 126 atoms that repeats every 11.3 Å.", "In the compound the chemical potential of O is at most its element's, and wherever it is lower, the vacancy costs less by as much.", "Only the neutral defect was calculated, though in a crystal with a gap a charged one may cost less.", "An element's sites are numbered in the order in which the structure lists them.", "The remaining notes are on the crystal's structure and ground state.", "The measured crystal that matches it was made under high pressure, and may be only metastable at normal pressure.", "A real form can lie above another if it is made at high pressure or temperature. DFT can also misrank two forms, as r²SCAN puts rutile above anatase, and hcp Co above bcc.", "The gap in r²SCAN is typically 20 to 30% too narrow, by our tests."], "values": {"formation_energy_with_its_atom_put_in_its_element_eV": 5.96, "the_same_with_no_atom_moved_eV": 6.68, "element_as": "O₂ molecules", "change_of_net_moment_muB": 0.0}, "structure": {"cell": {"a": 11.266, "c": 4.487}, "sites": [["Ba", "3e", 0.3343, 0, 0], ["Si", "1a", 0, 0, 0], ["Si", "2d", "1/3", "2/3", 0.9032], ["Si", "3f", 0.8188, 0, 0.5], ["Si", "6g", 0.1477, 0.6649, 0.4125], ["O", "3f", 0.5289, 0, 0.5], ["O", "6g", 0.0713, 0.1491, 0.7657], ["O", "6g", 0.1114, 0.7863, 0.33], ["O", "6g", 0.186, 0.6018, 0.1308], ["O", "6g", 0.2586, 0.7406, 0.6759]], "relaxed_in": "r²SCAN", "starting_structure": "a measured one from the Crystallography Open Database"}, "ground_state": {"method": "r²SCAN", "program": "dft", "energy_above_hull_meV_per_atom": 30, "magnetic_order": "none"}, "notes_on_the_results": {"notes": ["Of the sites that DFT relaxed, the cheapest is O1.", "Relaxing moves the nearest atoms: 2 Si by 0.20 Å inwards on average. The only distance that shortens by 0.4 Å or more, to under 3.6 Å, is Si–Si, from 2.99 to 2.53 Å.", "The crystal's gap in r²SCAN is 5.32 eV, and the vacancy leaves 2.0 electrons in it, about 0.4 eV above the valence band.", "A learned potential (PET-OMat) gave DFT its first guesses, and found no other low minimum by pushing the atoms around this vacancy. Also relaxed: O5, 0.03 eV higher (its largest move is O's 0.31 Å and its highest filled level lies about 1.6 eV above the valence band); O4, 0.09 eV higher (its largest move is Si's 0.25 Å and its highest filled level lies about 1.6 eV above the valence band); O3, 0.15 eV higher (its largest move is Si's 0.23 Å, its shortest new contact is Si–Si at 2.55 Å and its highest filled level lies about 0.5 eV above the valence band); O2, 0.26 eV higher.", "The remaining notes are on the crystal's structure and ground state.", "The crystal's relaxation began in space group P3 with 42 atoms in the primitive cell, and ended within 0.03 Å of the higher symmetry of space group P321.", "Another structure of this formula, one from the Materials Project in space group P-6c2, lies 21 meV per atom below the crystal."]}, "run_times": {"this_property": ["The learned potential PET-OMat, relaxations of a supercell with a vacancy (125 atoms, 5 defect positions): 3.5 min on 16 vCPUs (Intel Xeon).", "r²SCAN relaxation in a fixed cell, 7 runs (9 k-points): from 50 s (126 atoms, 5 steps) to 90 s (125 atoms, 8 steps) on 16 vCPUs (AMD EPYC), summing to 8.5 min.", "r²SCAN single point, 22 runs: from 14 s (42 atoms, 27 k-points) to 2.4 min (125 atoms, 9 k-points, spin-polarised) on 16 vCPUs, summing to 28 min.", "Together these used 11 vCPU-hours.", "Its runs, timed or not, include those on the perfect crystal, but not any shared ones behind its element's energy."]}}